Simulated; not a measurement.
{"formula": "K3CeSb2Te6", "space_group": "C2/m", "property": "magnetic ground state among collinear orders", "method": {"name": "r²SCAN+rVV10", "program": "dft", "known_error": "On compounds of Ce, Yb and the actinides in our tests, it told rightly whether a magnet has a net moment or is an antiferromagnet in 29 of 41, and gave moments to 30 of 43 that have no magnetic order. Its competing phases and elements may have used any of our builds. Put on one zero, their energies agreed within 0.13 meV per atom in nine of ten, but about one magnetic run in fifty ended in another state."}, "notes": ["The moments are spins alone, and a site's is that within a sphere whose radius is about 0.4 of its atom's shortest bond.", "The values with spin–orbit coupling rest on a further run, with no atom moved and the spins started along c. All the others leave it out. A small change in Ce's spin doesn't show that the coupling matters little.", "r²SCAN leaves the 4f electron of trivalent Ce at the Fermi level, which can make an insulator a metal. A partly filled 4f shell has several states in r²SCAN, and a calculation can end in one that is up to 0.1 eV per atom above the lowest.", "The moment on Ce is the spin alone, without the orbital moment, which opposes the spin and is usually larger."], "caution": "Some of these results are doubtful; see the notes after them.", "values": {"magnetic_order": "ferromagnetic", "kind_of_order_is_decided_in_this_method": false, "net_moment_μB_per_formula_unit": 1.0, "magnetisation_T": 0.027, "site_moments_μB": {"Ce": 1.05}, "with_spin_orbit": {"sizes_of_spin_moments_μB": {"Ce": 1.04}, "net_spin_moment_μB_per_formula_unit": 0.99}, "without_it_on_the_same_k_points": {"sizes_of_spin_moments_μB": {"Ce": 1.05}, "net_spin_moment_μB_per_formula_unit": 1.0}, "list_of_orders": null}, "structure": {"cell": {"a": 7.846, "b": 13.594, "c": 8.527, "beta": 107.91}, "sites": [["K", "2a", 0, 0, 0], ["K", "4g", 0, 0.3357, 0], ["Ce", "2d", 0, 0.5, 0.5], ["Sb", "4h", 0, 0.1672, 0.5], ["Te", "4i", 0.2266, 0, 0.7113], ["Te", "8j", 0.2428, 0.328, 0.712]], "relaxed_in": "r²SCAN+rVV10", "starting_structure": "a calculated one from the Alexandria database"}, "ground_state": {"method": "r²SCAN+rVV10", "program": "dft", "energy_above_hull_meV_per_atom": 8}, "notes_on_the_results": {"notes": ["A run with spin–orbit coupling can settle in several states, so it was started both afresh and from the saved density of a run without the coupling. The start from the density gives the values with the coupling, since it ended 50 meV per Ce atom below the fresh start, which had a gap of 0.84 eV. These starts can't rule out a still lower state. Each run that read the density was on the DFT code, and its time includes a repeat of the run that saved it.", "The magnetic order is undecided, since the lowest states are too close to rank with confidence. One of them has opposed spins and no net moment, and the values are for another.", "This is the lowest state found from seven collinear starts. With the full k-points, and relaxed only where that promised a gain, the best other state lies 0.3 meV per Ce higher.", "The rougher runs and the final ones disagree by far more than their k-points explain, so they probably reached different fillings of the orbitals. So the differences from parallel spins in rougher runs aren't couplings of the spins, and the order is in doubt.", "Beside the open 4f shell of trivalent Ce, the gap in r²SCAN+rVV10 usually opens at the 4f levels, and one of this size was typically a third of HSE06's in our tests."]}}